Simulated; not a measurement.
{"step": "Ru(dmbd)(CO)3* → Ru(CH3C(CH2)C(CH2)CH2)(CO)3* + H*", "covered_by": "dmbd*, 2 in the cell, or 1.2 a nm²", "abbreviations": {"dmbd": "2,3-dimethylbutadiene, C6H10"}, "face": "RuAl(100)", "about": "Part of a network of reactions for the thermal atomic layer deposition of RuAl on itself. The slab was cut from the crystal at rev-vdW-DF2's lattice (a = 2.993 Å), and is 8.8 Å thick, with its lowest 57% of atoms held and Al outermost. In rev-vdW-DF2 it had the lowest surface energy of 8 endings of 5 low-index faces that aren't polar, each in its smallest cell, at chemical potentials midway between those of the film's equilibria with its two neighbouring solids. In rev-vdW-DF2's tests of this slab with Cl, CO and an adatom, a finer k-mesh than the energies' moved an energy of adsorption by up to 0.02 eV (0.9%), a wider cell (where the site was the same) by 0.02 eV (0.9%), and more held layers by 0.02 eV (1.2%), where the percentages are of those energies' mean size.", "method": "Plane-wave PAW DFT in our DFT code. rev-vdW-DF2 made the structures and vibrations, from starts that learned potentials proposed, and r²SCAN+rVV10, optB88-vdW and RPBE are single points on those structures. optB88-vdW is close kin to rev-vdW-DF2, so their agreement shows little. RPBE has no dispersion, so it binds large fragments too weakly, to the slab and to each other. A star marks what is adsorbed. Energies are electronic, with no zero-point energy unless they say so. PET-MAD ran with D3 dispersion. The slab is Al72Ru54, with its lowest 72 atoms held, in a cell of 1.61 nm² by 30 Å, with a dipole correction. Its k-mesh is 2×2 shifted for structures and 3×3 for energies, which are extrapolated from a Gaussian smearing of 0.2 eV. Each energy had a search for lower electronic states. rev-vdW-DF2's also tested for a magnet, and the other methods have spin only where it found one. In a bond or a structure the slab's atoms are marked (s) and the layer's (l), and z is from the slab's highest atom under the layer alone. Atoms count as bonded within 1.22 times the sum of their covalent radii plus 0.1 Å, and hollows of different stacking aren't told apart. Wavenumbers are with the slab held still, so by the reduced mass the stretch of a bond to one of its atoms is too low, by up to about half where that atom is much the lighter. The layer is held still too, so the stretch of a heavy atom's bond to one of its light atoms can be several times too low. The layer's copies are spectators, and whatever the equation names is added to them. Every structure has that same count, which stay whole on the slab but are arranged anew, and its energy is taken against the layer alone, as its own search arranged it, which needn't be the lowest way. What is added can squeeze the spectators into the rest of a small cell, which can cost more than on a wide face at this coverage. Only a metal atom that is added, bare or in a complex, may bond to spectators, and not if one of its ligands is their like. Any other bond to one counts as another species, and so as another step. Whether such a layer would form, or last at a process's temperature, isn't tested here. Each reactant and product is at its lowest found, in a cell of its own with the whole layer. But Ru(dmbd)(CO)3* was sought by landing the free molecule, so a lower form may lie behind a barrier. A path may pass through such a form, and the values still count from the given one.", "the_layer_alone_in_rev-vdW-DF2": {"copies_by_their_bonds": {"C to 1 Al (×2)": 2}}, "search": "The learned potential PET-MAD began 18 scans and 40 guesses with the bonds half made, tried tops in 160 further arrangements of the spectators, and refined the lowest. Another search began from a low pose of Ru(dmbd)(CO)3* that DFT had relaxed, and DFT also tried pulling that apart. DFT tried only the lowest few paths, and a lower one may exist. Moves between sites, of the spectators too, are taken to be faster than the step.", "known_errors": ["Against 15 barriers of small molecules on Ru, Rh, Ir and NiAl, derived from measurements (three are those of functionals that match molecular beams, one of them RPBE), the mean absolute error was 0.41 eV (46% of the mean size) in rev-vdW-DF2, 0.50 (55%) in r²SCAN+rVV10, 0.35 (39%) in optB88-vdW and 0.16 (18%) in RPBE. On average rev-vdW-DF2 put the 7 from the gas 0.56 eV (77%) too low, the 5 splittings on the surface 0.29 eV (31%) too low and the 3 recombinations 0.28 eV (22%) too high. In rev-vdW-DF2, 29 differences between them of over 0.2 eV (0.87 on average) were 58% off, and 86% had the right sign. So rev-vdW-DF2 missed our pass mark (0.2 eV and 25%, with differences under 50% off and 85% right in sign). RPBE met it. Trends between faces are barely tested. No measured case had a halogen, a precursor or a large ligand, or was on Mo or a silicide.", "In all 26 whole reactions that were checked against tabulated enthalpies (of metal halides, carbonyls and RuO₄), all four methods put the way from the gaseous precursor to the film too far uphill, by a mean 1.6 to 1.9 eV a molecule (47% to 57% of the mean size). Their spread doesn't show this error, and how it's shared among the steps is unknown.", "That check is of clean faces. Among spectators only two values were checked, water's binding among O on Ru and CO's barrier to burning among O on Rh (with 0.44 of a layer, against the measured 0.5), and the mean absolute error was 0.18 eV (20% of the mean size) in rev-vdW-DF2, 0.33 (37%) in r²SCAN+rVV10, 0.18 (21%) in optB88-vdW and 0.27 (30%) in RPBE. These are too few for a pass.", "A lower arrangement may exist. A fragment that is no step's reactant has seldom had such a start.", "Of 161 random states and tops on covered faces, a search twice as long from another seed found one lower by over 0.1 eV for 29 (18%), by 1.12 eV at most, and only a higher one for 25. It found one for 1 of the 2 that had none.", "In 14 random cases with no spin in the narrower cells, VASP's r²SCAN+rVV10 gave the saddles' heights over their two ends within 0.008 eV of this program's on average (1.0% of their mean size), and 0.04 eV at worst."], "outcome": "The top is a saddle that was converged on DFT's forces, with a negative curvature along its mode. DFT relaxations from its two sides gave the structures before and after it. Those could stop at 0.05 eV/Å, so either may be a shelf and no true minimum.", "top_above_the_reactants_eV": {"covered": {"rev-vdW-DF2": 1.57, "r²SCAN+rVV10": 1.7, "optB88-vdW": 1.55, "RPBE": 1.97, "range": "0.42 eV, 25% of their mean size (0.15 eV without RPBE)"}, "clean": {"rev-vdW-DF2": 0.89, "r²SCAN+rVV10": 0.91, "optB88-vdW": 0.95, "RPBE": 1.11}}, "top_above_the_free_molecule_eV": {"covered": {"rev-vdW-DF2": 0.28, "r²SCAN+rVV10": 0.38, "optB88-vdW": -0.04, "RPBE": 2.2, "range": "2.24 eV, 309% of their mean size (0.42 eV without RPBE)", "signs": "differ"}, "clean": {"rev-vdW-DF2": -0.51, "r²SCAN+rVV10": -0.47, "optB88-vdW": -0.64, "RPBE": 1.25}}, "rise_of_the_top_from_the_clean_face_eV": {"rev-vdW-DF2": 0.78, "r²SCAN+rVV10": 0.85, "optB88-vdW": 0.61, "RPBE": 0.96, "range": "0.35 eV, 44% of their mean size (0.24 eV without RPBE)", "signs": "agree"}, "rates": {"about": "By transition-state theory, at kT/h over the highest in free energy of the top and the two sides, with no tunnelling, diffusion or count of equivalent paths. Where two fragments meet, a constant is per site, and is to be multiplied by both coverages. The adsorbate's atoms vibrate harmonically on a rigid slab, with imaginary modes and those under 50 cm⁻¹ raised to that, which understates the entropy of what is loosely bound. They leave out the layer's own vibrations and the entropy of its arrangements. The products apart have no energy here, so no rise to them is counted.", "°C": [200, 300, 400], "forward": {"rev-vdW-DF2_zero_point_change_to_the_top_eV": -0.2, "rev-vdW-DF2_prefactor_over_the_top_at_300_°C_per_s": "1.2e+12", "log10_rate_constant_per_s": {"rev-vdW-DF2": [-2.5, 0.1, 1.9], "r²SCAN+rVV10": [-3.9, -1.0, 0.9], "optB88-vdW": [-2.3, 0.2, 2.0], "RPBE": [-6.8, -3.5, -1.1], "range": [4.5, 3.7, 3.1], "range_without_RPBE": [1.6, 1.2, 1.1]}}, "from_the_gas": {"about": "Of an ideal gas that is trapped at every collision, and then either leaves or takes this step, on 15 sites a nm². It assumes a free way to where the path begins, which may be a ready hole in the layer, so the real chance may be orders of magnitude lower.", "collisions_per_site_and_s_at_10_Pa": [4900.0, 4500.0, 4100.0], "log10_chance_per_collision_if_the_way_in_is_free": {"rev-vdW-DF2": [-7.8, -7.5, -7.2], "r²SCAN+rVV10": [-8.8, -8.3, -8.0], "optB88-vdW": [-4.4, -4.7, -4.9], "RPBE": [-28.3, -24.4, -21.6], "range": [23.9, 19.7, 16.7], "range_without_RPBE": [4.4, 3.6, 3.1]}}}, "in_rev-vdW-DF2": {"apart": {"Ru(dmbd)(CO)3*": "Ru to 1 Al; O to 1 Al (×2)"}, "along_the_path": {"before": {"eV_against_the_top_on_the_structures_mesh": -1.08, "parting_C6–H9_Å": 1.1, "bonded": "Ru to 1 Al; O to 1 Al (×2)"}, "top": {"eV_against_the_top_on_the_structures_mesh": 0.0, "parting_C6–H9_Å": 1.7, "bonded": "Ru to 1 Al; H to 1 Al; O to 1 Al (×2)"}, "after": {"eV_against_the_top_on_the_structures_mesh": -0.46, "parting_C6–H9_Å": 3.0, "bonded": "Ru to 1 Al; H to 1 Al; O to 1 Al (×2)"}}, "at_the_top": {"bonds_to_the_slab_Å": {"Ru1–Al(s)": [2.96], "H9–Al(s)": [1.75], "O19–Al(s)": [2.03], "O23–Al(s)": [2.01]}, "own_bonds_Å": {"Ru1–C2": 2.21, "C2–C5": 1.51, "C5–C6": 1.39, "C5–C10": 1.42, "Ru1–C11": 2.29, "C10–C11": 1.43, "C10–C14": 1.5, "Ru1–C18": 1.87, "C18–O19": 1.2, "Ru1–C20": 1.92, "C20–O21": 1.16, "Ru1–C22": 1.86, "C22–O23": 1.21}, "bader_charge_e": -1.69, "bader_charges_e": {"Ru1": 0.65, "C2": -0.18, "C5": 0.01, "C6": -0.04, "C10": -0.01, "C11": -0.16, "C14": 0.02, "C18": 0.69, "O19": -1.3, "C20": 0.92, "O21": -1.13, "C22": 0.65, "O23": -1.32}, "work_function_eV": {"the_layer_alone": 3.51, "with_it": 3.6}, "wavenumbers_cm-1": "624i 33 47 62 71 75 77 96 105 123 137 149 151 204 228 248 288 318 322 383 393 411 441 442 454 486 499 504 517 540 557 592 611 645 672 713 739 812 880 906 966 981 989 996 1018 1040 1152 1164 1284 1329 1346 1355 1412 1434 1446 1453 1535 1659 1731 1978 2787 2934 2951 2990 3012 3023 3033 3089 3111", "to_the_nearest_spectators_Å": ["H8–H(l) 2.25", "O23–H(l) 2.39"], "structure_Å": "Ru1 0.00 0.00 2.89; C2 1.54 -1.58 2.87; H3 1.83 -1.98 1.88; H4 2.47 -1.21 3.34; C5 0.82 -2.66 3.65; C6 0.73 -3.95 3.17; H7 0.09 -4.69 3.65; H8 1.57 -4.37 2.60; H9 -0.09 -3.91 1.69; C10 -0.03 -2.10 4.64; C11 0.24 -0.75 5.04; H12 -0.42 -0.32 5.79; H13 1.29 -0.46 5.15; C14 -1.20 -2.84 5.22; H15 -1.94 -2.14 5.62; H16 -0.87 -3.48 6.06; H17 -1.69 -3.49 4.48; C18 -1.33 -1.15 2.26; O19 -2.24 -1.80 1.82; C20 -1.19 1.37 3.52; O21 -1.82 2.19 4.04; C22 1.19 1.32 2.36; O23 1.82 2.21 1.84; Al(s) -0.16 0.20 -0.06; Al(s) -0.18 -3.97 -0.06; Al(s) -2.32 -1.90 -0.20; Al(s) 1.97 2.35 -0.16; H(l) 3.76 -3.87 2.59; H(l) 4.04 3.00 2.26"}}, "notes": ["Ru(dmbd)(CO)3* is bound differently on the clean face (Ru to 1 Al; C to 1 Al; O to 1 Al (×2)), so the two faces' values are of unlike states.", "The two faces' tops are bound in unlike ways, so their difference includes a change of path.", "In RPBE the reactant lies above the free molecule at this structure, so barriers and rates from that state mean little there."], "doubts": ["The barrier to getting through the layer from the gas has no estimate here, and may be what limits this step."], "run_times": ["a search for a fragment's layers with the learned potential PET-MAD (270 atoms): 7,916 s on 16 vCPUs (AMD EPYC).", "anneals by molecular dynamics, and relaxations with a learned potential, and not DFT (158 atoms): 130 s on one shared H100.", "relaxations with a learned potential, and not DFT (158 atoms): 2 s on one shared H100.", "rev-vdW-DF2 relaxation of a slab in our DFT code, 4 runs (158 atoms): 211 to 462 s each on 16 vCPUs (AMD EPYC).", "rev-vdW-DF2 single point on a slab in our DFT code, with a search for lower electronic states, 4 runs (158 to 181 atoms): 115 to 690 s each on 16 vCPUs (AMD EPYC, Intel Xeon).", "a search for a fragment's poses with the learned potential PET-MAD (149 atoms): 1,416 s on 16 vCPUs (AMD EPYC).", "a search for a step's saddles with the learned potential PET-MAD, 3 runs (149 to 181 atoms): 4,146 to 4,592 s each on 16 vCPUs (AMD EPYC, Intel Xeon).", "a search for a fragment's poses among spectators with the learned potential PET-MAD (181 atoms): 1,184 s on 16 vCPUs (AMD EPYC).", "rev-vdW-DF2 search for a saddle and its ends in our DFT code, with the learned potential PET-MAD choosing the steps, 3 runs (181 atoms): 2,214 to 5,030 s each on 16 vCPUs (AMD EPYC, Intel Xeon).", "r²SCAN+rVV10 single point on a slab in our DFT code, with a search for lower electronic states, 2 runs (158 to 181 atoms): 341 to 1,048 s each on 16 vCPUs (AMD EPYC, Intel Xeon).", "optB88-vdW single point on a slab in our DFT code, with a search for lower electronic states, 2 runs (158 to 181 atoms): 113 to 178 s each on 16 vCPUs (AMD EPYC).", "RPBE single point on a slab in our DFT code, with a search for lower electronic states, 2 runs (158 to 181 atoms): 91 to 110 s each on 16 vCPUs (AMD EPYC, Intel Xeon).", "rev-vdW-DF2 force constants of an adsorbate by finite differences in our DFT code, 4 runs (181 atoms): 1,294 to 4,334 s each on 16 vCPUs (AMD EPYC, Intel Xeon)."]}